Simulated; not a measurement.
{"formula": "La2Si2I", "space_group": "Imma", "property": "orbital make-up of the electronic states", "method": {"name": "r²SCAN+rVV10, with Löwdin's projections of the states", "program": "our DFT code", "known_error": "In our tests on 61 crystals, our DFT code and VASP agreed within 0.05 eV on a centre and 1 point on a share nine times in ten, but another choice of orbitals often changes a share by 10 to 60% of itself, and typically moves a centre by 0.1 eV, or by 0.3 for an early metal's d and 0.7 for a metal's p."}, "notes": ["Our DFT code projects the states on free atoms' orbitals, made orthogonal by Löwdin's method, and our own script averages over energy, so counts and shares are approximate.", "A shell's centre is the mean energy of the middle 80% of its filled states, over all its element's atoms, and its marks are the means around their 10% and 90% points. Its count includes its share of the bonds, so a formally empty shell has one too.", "Energies are from the Fermi level, and states are counted down to −12 eV, or −17 for La 5d, Si 3p and I 5p. A shell may have gaps between its marks, so its centre is a mean and needn't be a level. Weight in a distant band can pull a mark far out, and the centre too.", "Densities of states are of both spins, and are converged to about 5%, except beside narrow peaks and in dips. Those at the Fermi level are averaged over about 0.1 eV, so beside a steep edge they take in its tail.", "The rest of the states lies in shells that aren't named, such as most elements' outer s, or in no orbital, as between the atoms. Most metals' empty p shells aren't projected on, so their neighbours' counts and shares take in part of that weight.", "The d shell of La is wide enough to take in part of the neighbours' states, so its weight in the filled states and at the Fermi level can be too high.", "The f shell of La is empty in the free atom, so its count is mixed in from other states, and its weight in the filled states and at the Fermi level depends much on the projection.", "These states are calculated without spin–orbit coupling, which would split I 5p."], "values": {"filled_shells": {"La 5d": {"electrons_per_atom": 2.2, "centre_eV": -2.81, "lower_mark_eV": null, "upper_mark_eV": -0.6}, "La 4f": {"electrons_per_atom": 0.2, "centre_eV": -2.24, "lower_mark_eV": -5.5, "upper_mark_eV": -0.4}, "Si 3p": {"electrons_per_atom": 2.7, "centre_eV": -3.08, "lower_mark_eV": -6.8, "upper_mark_eV": -1.5}, "I 5p": {"electrons_per_atom": 5.3, "centre_eV": -4.55, "lower_mark_eV": -5.4, "upper_mark_eV": -3.1}}, "states_at_the_fermi_level_per_eV_per_atom": 0.27, "mean_states_per_eV_per_atom_in_ranges_from_the_fermi_level": {"−1.5 to 0 eV": 0.26, "−0.3 to 0 eV": 0.19, "0 to 0.3 eV": 0.45, "0 to 1.5 eV": 0.96}, "shares_at_the_fermi_level_percent": {"La 5d": 54, "Si 3p": 19, "La 4f": 13, "I 5p": 2, "the rest": 13}, "states_at_the_fermi_level_per_eV_per_atom_of_its_element": {"La 5d": 0.37, "La 4f": 0.087, "Si 3p": 0.13, "I 5p": 0.024}}, "structure": {"cell": {"a": 8.344, "b": 17.814, "c": 3.943}, "sites": [["La", "8g", 0.25, 0.0995, 0.25], ["Si", "8h", 0, 0.0385, 0.75], ["I", "4e", 0, 0.25, 0.2423]], "relaxed_in": "r²SCAN+rVV10", "starting_structure": "a calculated one from the Alexandria database"}, "ground_state": {"method": "r²SCAN+rVV10", "program": "our DFT code", "energy_above_hull_meV_per_atom": 33, "magnetic_order": "none"}, "notes_on_the_results": {"notes": ["Part of La 5d lies far down, among the s bands, which pull its lower mark down to −7.5 eV, so that isn't given as a value.", "Within 1.5 eV of the Fermi level the density of states, per eV and atom and averaged over about 0.1 eV, is highest (2.13) at the upper end of that range. Within 1.5 eV of the Fermi level it is lowest (0.17) at −0.25 eV."]}, "run_times": {"this_property": ["Our DFT code, r²SCAN+rVV10 single point with density of states (10 atoms, 9×9×9 k-mesh, 17×17×17 k-mesh for the density of states): 2.4 min on 16 vCPUs (Intel Xeon)."]}}